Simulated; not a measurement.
{"series": "Capture at the levels of Mg_Zn–W_In in crystalline InGaZnO₄, with Ga and Zn ordered in rows", "what_changes": "the charge", "about": "These values are gathered from the members' own records, and the series may have further members that aren't given here. A pair of members is compared in the methods that have both. The methods disagree on it if two put it in opposite orders, each by more than any stated margin, and it's otherwise too close to tell if one is within that margin. Signs are counted likewise. A percentage is null where the mean size is within the margin. Agreement between methods doesn't show that they're right.", "quantities": [{"quantity": "the level above the valence band, in eV", "methods_and_checks": ["DFT, in supercells of 120 to 224 sites, with the screened hybrid HSE06, r²SCAN with 1/ε∞ of exact exchange (DD-r²SCAN), the middle-range hybrid HISS and plain r²SCAN. Each has its own band edges and its own curves, along the line between the two charges' minima. A small v is a vacancy. HSE06's levels passed their lab check, missing 55 measured ones, mostly in Si, Ge and GaN, by 0.13 eV on average (10% of the gap), while HISS's and r²SCAN's failed it. HSE06's differences within a host missed by 0.14 eV, nearly their own mean size, its only three in oxides were about 0.4 eV too shallow, and no gate oxide or silicon nitride was checked."], "members": [{"member": "(+3/+2)", "note": "It lies on site 2 of In's 2 kinds (6 O at a mean 2.19 Å in the crystal). Its own record has further notes.", "HSE06": 2.1, "DD-r²SCAN": 2.53, "HISS": 2.44, "r²SCAN": 1.29}, {"member": "(+2/+1)", "note": "It lies on site 1 of In's 2 kinds (6 O at a mean 2.19 Å in the crystal). It's outside the gap in r²SCAN.", "HSE06": 2.63, "DD-r²SCAN": 3.07, "HISS": 3.04, "r²SCAN": 1.8}], "agreement": {"margin": 0.03, "all methods": {"on_each_member's_sign": {"disagree": 0}, "on_each_pair's_order": {"disagree": 0}}, "DD-r²SCAN against HSE06": {"on_each_member's_sign": {"disagree": 0}, "on_each_pair's_order": {"disagree": 0}, "mean_difference": 0.435, "mean_absolute_difference_as_percent_of_the_mean_size": 18.4, "mean_absolute_difference_in_changes_between_members_as_percent_of_their_mean_size": 1.9}, "HISS against HSE06": {"on_each_member's_sign": {"disagree": 0}, "on_each_pair's_order": {"disagree": 0}, "mean_difference": 0.375, "mean_absolute_difference_as_percent_of_the_mean_size": 15.9, "mean_absolute_difference_in_changes_between_members_as_percent_of_their_mean_size": 13.2}, "r²SCAN against HSE06": {"on_each_member's_sign": {"disagree": 0}, "on_each_pair's_order": {"disagree": 0}, "mean_difference": -0.82, "mean_absolute_difference_as_percent_of_the_mean_size": 34.7, "mean_absolute_difference_in_changes_between_members_as_percent_of_their_mean_size": 3.8}}}, {"quantity": "the mean of the two charges' relaxation energies, in eV", "methods_and_checks": ["DFT, in supercells of 120 to 224 sites, with the screened hybrid HSE06, r²SCAN with 1/ε∞ of exact exchange (DD-r²SCAN), the middle-range hybrid HISS and plain r²SCAN. Each has its own band edges and its own curves, along the line between the two charges' minima. A small v is a vacancy. These missed their lab check: 20 in HSE06, mostly in GaN, were too large by 0.17 eV on average (53% of their mean), as an offset and not a factor, though changes within a host were good to 28%."], "members": [{"member": "(+3/+2)", "note": "It lies on site 2 of In's 2 kinds (6 O at a mean 2.19 Å in the crystal). Its own record has further notes. In r²SCAN the relaxation energy of Mg_Zn–W_In(+2) is from a calculated point that the curves leave out, where the carrier has partly spread.", "HSE06": 1.14, "DD-r²SCAN": 1.23, "HISS": 1.28, "r²SCAN": 0.92}, {"member": "(+2/+1)", "note": "It lies on site 1 of In's 2 kinds (6 O at a mean 2.19 Å in the crystal). HSE06's and r²SCAN's rest on an extended curve.", "HSE06": 0.94, "DD-r²SCAN": 1.02, "HISS": 1.09, "r²SCAN": 0.78}], "agreement": {"margin": 0.03, "all methods": {"on_each_member's_sign": {"disagree": 0}, "on_each_pair's_order": {"disagree": 0}}, "DD-r²SCAN against HSE06": {"on_each_member's_sign": {"disagree": 0}, "on_each_pair's_order": {"disagree": 0}, "mean_difference": 0.085, "mean_absolute_difference_as_percent_of_the_mean_size": 8.2, "mean_absolute_difference_in_changes_between_members_as_percent_of_their_mean_size": 5.0}, "HISS against HSE06": {"on_each_member's_sign": {"disagree": 0}, "on_each_pair's_order": {"disagree": 0}, "mean_difference": 0.145, "mean_absolute_difference_as_percent_of_the_mean_size": 13.9, "mean_absolute_difference_in_changes_between_members_as_percent_of_their_mean_size": 5.0}, "r²SCAN against HSE06": {"on_each_member's_sign": {"disagree": 0}, "on_each_pair's_order": {"disagree": 0}, "mean_difference": -0.19, "mean_absolute_difference_as_percent_of_the_mean_size": 18.3, "mean_absolute_difference_in_changes_between_members_as_percent_of_their_mean_size": 30.0}}}, {"quantity": "the classical barrier to capturing an electron, in eV, where the level is in the gap and the curves give one under 2.5", "methods_and_checks": ["DFT, in supercells of 120 to 224 sites, with the screened hybrid HSE06, r²SCAN with 1/ε∞ of exact exchange (DD-r²SCAN), the middle-range hybrid HISS and plain r²SCAN. Each has its own band edges and its own curves, along the line between the two charges' minima. A small v is a vacancy. These missed their lab check: half of 16 in HSE06 were 0.12 to 2.3 eV where the measured activation energy is under 0.09, so a high one doesn't show that the real capture is slow."], "members": [{"member": "(+3/+2)", "note": "It lies on site 2 of In's 2 kinds (6 O at a mean 2.19 Å in the crystal). Its own record has further notes. DD-r²SCAN's, HISS's and r²SCAN's rest on an extended curve.", "HSE06": 0.02, "DD-r²SCAN": 0.02, "HISS": 0.02, "r²SCAN": 0.09}, {"member": "(+2/+1)", "note": "It lies on site 1 of In's 2 kinds (6 O at a mean 2.19 Å in the crystal).", "HSE06": 0.08, "DD-r²SCAN": 0.0, "HISS": 0.0}], "agreement": {"margin": 0.03, "all methods": {"on_each_member's_sign": {"agree": 0, "disagree": 0}, "on_each_pair's_order": {"agree": 0, "disagree": 0}}, "DD-r²SCAN against HSE06": {"on_each_member's_sign": {"agree": 0, "disagree": 0}, "on_each_pair's_order": {"agree": 0, "disagree": 0}, "mean_difference": -0.04, "mean_absolute_difference_as_percent_of_the_mean_size": 80.0, "mean_absolute_difference_in_changes_between_members_as_percent_of_their_mean_size": 133.3}, "HISS against HSE06": {"on_each_member's_sign": {"agree": 0, "disagree": 0}, "on_each_pair's_order": {"agree": 0, "disagree": 0}, "mean_difference": -0.04, "mean_absolute_difference_as_percent_of_the_mean_size": 80.0, "mean_absolute_difference_in_changes_between_members_as_percent_of_their_mean_size": 133.3}}}, {"quantity": "the classical barrier to capturing a hole, in eV, where the level is in the gap and the curves give one under 2.5", "methods_and_checks": ["DFT, in supercells of 120 to 224 sites, with the screened hybrid HSE06, r²SCAN with 1/ε∞ of exact exchange (DD-r²SCAN), the middle-range hybrid HISS and plain r²SCAN. Each has its own band edges and its own curves, along the line between the two charges' minima. A small v is a vacancy. These missed their lab check: half of 16 in HSE06 were 0.12 to 2.3 eV where the measured activation energy is under 0.09, so a high one doesn't show that the real capture is slow."], "members": [{"member": "(+3/+2)", "note": "It lies on site 2 of In's 2 kinds (6 O at a mean 2.19 Å in the crystal). Its own record has further notes.", "r²SCAN": 0.05}, {"member": "(+2/+1)", "note": "It lies on site 1 of In's 2 kinds (6 O at a mean 2.19 Å in the crystal). DD-r²SCAN's and HISS's rest on an extended curve."}]}]}